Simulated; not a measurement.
{"fragment": "PFO", "formula": "POF", "face": "Ru(0001)", "about": "Part of a network of reactions for the thermal atomic layer deposition of Ru on itself. The slab was cut from the crystal at rev-vdW-DF2's lattice (a = 2.711, c = 4.276 Å), and is 6.4 Å thick, with its lowest 50% of atoms held. In rev-vdW-DF2's tests of this slab with Cl, CO and an adatom, a finer k-mesh than the energies' moved an energy of adsorption by up to 0.01 eV (0.5%), a wider cell (where the site was the same) by 0.01 eV (0.6%), and more held layers by 0.07 eV (3.3%), where the percentages are of those energies' mean size.", "method": "Plane-wave PAW DFT. rev-vdW-DF2 made the structures and vibrations, from starts that learned potentials proposed, and r²SCAN+rVV10, optB88-vdW and RPBE are single points on those structures. optB88-vdW is close kin to rev-vdW-DF2, so their agreement shows little, and RPBE has no dispersion, so it binds large fragments too weakly. A star marks what is adsorbed. Each fragment is alone in its cell on a clean face, where a film that grows is crowded and rough. Energies are electronic, with no zero-point energy unless they say so. The slab is Ru64, with its lowest 32 atoms held, in a cell of 1.02 nm² by 22.5 Å, with a dipole correction. Its k-mesh is 2×2 shifted for structures and 3×3 shifted for energies, which are extrapolated from a Gaussian smearing of 0.2 eV. Each energy had a search for lower electronic states. rev-vdW-DF2's also tested for a magnet, and the other methods have spin only where it found one. Free molecules and solids were relaxed in rev-vdW-DF2 too, in cells and meshes of their own, and each method has one cutoff for them and the slab. Atoms count as bonded within 1.22 times the sum of their covalent radii plus 0.1 Å, and hollows of different stacking aren't told apart. Wavenumbers are with the slab held still, so by the reduced mass the stretch of a bond to one of its atoms is too low, by up to about half where that atom is much the lighter.", "search": "The learned potential PET-MAD relaxed 112 starts, which were made by docking it at random sites. It then tried 64 changes to the lowest. Another learned potential relaxed 144 more starts. DFT relaxed 2 of the proposed structures.", "known_errors": ["Against 9 binding energies of H, O and small molecules on Ru, Rh and Ir, derived from measurements, the mean absolute error was 0.33 eV (29% of the mean size) in rev-vdW-DF2, 0.49 (43%) in r²SCAN+rVV10, 0.33 (29%) in optB88-vdW and 0.29 (25%) in RPBE. In rev-vdW-DF2, all of them were too strong. RPBE's error is mostly that of NH₃ and two alkanes, which it binds too weakly or not at all. In rev-vdW-DF2, 7 differences between them of over 0.2 eV (0.61 on average) were 25% off, and 100% had the right sign. So rev-vdW-DF2 missed our pass mark (0.2 eV and 25%, with differences under 50% off and 85% right in sign). Trends between faces are barely tested. No measured case had a halogen, a precursor or a large ligand, or was on Mo or a compound.", "A random 75 early fragments were searched again, about three times as hard and from another seed. In rev-vdW-DF2 that found a state over 0.1 eV lower (3% of a mean formation energy) in 6 of them, by at most 0.8 eV. The larger ones among them had had about 50 to 65 starts on PET-MAD, where later ones have 112."], "first_starts_that_became_something_else_on_PET-MAD": {"PO* + F*": 6, "PF* + O*": 3}, "formation_energy_eV": {"reaction": "H2O(g) + PH3(g) + HF(g) → PFO* + 3 H2(g)", "rev-vdW-DF2": -2.65, "r²SCAN+rVV10": -2.91, "optB88-vdW": -2.68, "RPBE": -1.72, "range": "1.19 eV, 48% of their mean size (0.26 eV without RPBE)", "signs": "agree"}, "in_rev-vdW-DF2": {"bonded": "O to 1 Ru; P to 3 Ru", "bonds_to_the_slab_Å": {"O1–Ru(s)": [2.14], "P2–Ru(s)": [2.3, 2.3, 2.62]}, "own_bonds_Å": {"O1–P2": 1.56, "P2–F3": 1.59}, "bader_charge_e": -0.4, "bader_charges_e": {"O1": -1.27, "P2": 1.66, "F3": -0.79}, "work_function_eV": {"clean": 5.3, "with_it": 5.67}, "d_band_centre_of_the_bonded_atoms_when_clean_eV": -1.46, "largest_move_of_a_slab_atom_Å": 0.08, "wavenumbers_cm-1": "105 121 160 194 260 284 453 792 917", "poses_and_their_eV_above_it_on_the_structures_mesh": [["O to 1 Ru; P to 3 Ru", 0.0], ["O to 1 Ru; P to 3 Ru", 0.12]], "structure_Å": "O1 0.00 0.00 2.13; P2 0.00 -1.53 1.80; F3 0.00 -2.26 3.22; Ru(s) 0.00 0.39 0.03; Ru(s) -1.41 -2.04 0.06; Ru(s) 1.41 -2.04 0.06"}, "run_times": ["a search for a fragment's poses with the learned potential PET-MAD (67 atoms): 289 s on 16 vCPUs (AMD EPYC).", "relaxations with a learned potential, and not DFT (67 atoms): 14 s on one shared H100.", "rev-vdW-DF2 relaxation of a slab, 3 runs (64 to 67 atoms): 29 to 75 s each on 16 vCPUs (AMD EPYC).", "rev-vdW-DF2 single point on a slab, with a search for lower electronic states, 3 runs (64 to 67 atoms): 16 to 331 s each on 16 vCPUs (AMD EPYC).", "r²SCAN+rVV10 single point on a slab, with a search for lower electronic states, 2 runs (64 to 67 atoms): 113 to 130 s each on 16 vCPUs (AMD EPYC).", "optB88-vdW single point on a slab, with a search for lower electronic states, 2 runs (64 to 67 atoms): 32 to 67 s each on 16 vCPUs (AMD EPYC).", "RPBE single point on a slab, with a search for lower electronic states, 2 runs (64 to 67 atoms): 24 to 72 s each on 16 vCPUs (AMD EPYC).", "rev-vdW-DF2 force constants of an adsorbate by finite differences in the DFT code (67 atoms): 356 s on 16 vCPUs (AMD EPYC)."]}